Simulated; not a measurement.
{"formula": "GaV3O8", "space_group": "Cm", "property": "piezoelectric response", "method": {"name": "PBEsol+U (U = 2.4 eV on V), from the Berry phases and stresses of strained cells, the Born charges and the vibrations at Γ, at 0 K", "program": "dft", "known_error": "In our tests of r²SCAN on three crystals like wurtzite, d₃₃ was 2 to 20% from the measured one, and a soft crystal's coefficients, or those whose electrons' and atoms' parts largely cancel, can be much further off; none of those tests was in PBEsol+U."}, "notes": ["The remaining notes are on the crystal's structure and ground state.", "r²SCAN+U can choose the wrong magnetic order, or give one to a crystal that really has none.", "A U can give moments to a compound with one d electron that really has none, as it does the metal SrVO₃, and VO₂, whose ions really pair."], "caution": "Some of these results are doubtful; see the notes after them.", "values": {"largest_longitudinal_e_C_per_m2": null, "largest_longitudinal_d_pC_per_N": null, "largest_shear_d_pC_per_N": null, "size_of_hydrostatic_d_pC_per_N": null, "largest_longitudinal_g_mV_m_per_N": null, "largest_thickness_coupling_k2_percent": null, "largest_shear_thickness_coupling_k2_percent": null, "largest_clamped_film_e31f_C_per_m2": null, "largest_harvesting_figure_GPa": null, "e_C_per_m2": null, "d_pC_per_N": null}, "structure": {"cell": {"a": 11.843, "b": 3.723, "c": 6.476, "beta": 106.94}, "sites": [["Ga", "2a", 0, 0, 0], ["V", "2a", 0.0915, 0, 0.5697], ["V", "2a", 0.3017, 0, 0.0346], ["V", "2a", 0.3971, 0, 0.6141], ["O", "2a", 0.0618, 0, 0.3034], ["O", "2a", 0.1511, 0, 0.9446], ["O", "2a", 0.2567, 0, 0.6487], ["O", "2a", 0.3378, 0, 0.3016], ["O", "2a", 0.4578, 0, 0.9492], ["O", "2a", 0.563, 0, 0.612], ["O", "2a", 0.8309, 0, 1.0017], ["O", "2a", 0.9412, 0, 0.6532]], "relaxed_in": "r²SCAN+U (U = 1 eV on V)", "starting_structure": "a calculated one from the Alexandria database"}, "ground_state": {"method": "r²SCAN+U", "program": "dft", "energy_above_hull_meV_per_atom": 29, "magnetic_order": "ferromagnetic", "kind_of_order_is_decided_in_this_method": false}, "notes_on_the_results": {"notes": ["For one entry of the Born tensor of the site O3, PBEsol+U, on its own structure, gives −0.35 e and HSE06 gives −3.61 e. So large a difference is rare in our runs, and either calculation's Born charges may be far off, as may any figure that rests on them.", "No reliable coefficients were found. Perturbation theory here doesn't take r²SCAN+U with spin, so the crystal was relaxed again in PBEsol+U, with a U of 2.4 eV on V. These results are for that crystal, and the structure that is given is the one from which it began. The new cell is 0.3% smaller, and its gap on the k-mesh is 0.65 eV. A vibration at Γ is imaginary, at 45i cm⁻¹, so in PBEsol+U the crystal would distort, unless zero-point motion or heat holds it. The response to a strain is given only at a minimum. That vibration's kinetic energy is 90% V. Moving the atoms along the vibration at 45i cm⁻¹ would lower the space group to P1.", "The remaining notes are on the crystal's structure and ground state.", "Another structure of this formula, one from Alexandria in space group Cm too, with much the same sites, lies 5 meV per atom below the crystal.", "The magnetic order is undecided, since the lowest states are too close to rank with confidence."]}, "run_times": {"this_property": ["PBEsol+U single point, 5 runs (12 atoms, spin-polarised): from 10 s (36 k-points, light settings) to 95 s (288 k-points) on 4 vCPUs (Intel Xeon), summing to 3.4 min.", "PBEsol+U search for the lowest filling of the orbitals, 2 runs (12 atoms, 30 k-points, spin-polarised, light settings): 18 to 54 s each on 4 vCPUs (Intel Xeon).", "PBEsol+U relaxation (12 atoms, 144 k-points, spin-polarised, 10 steps): 2.5 min on 16 vCPUs (Intel Xeon).", "PBEsol+U single point with band energies, 3 runs (12 atoms, 288 k-points, spin-polarised): from 23 s (bands at 11 k-points) to 35 s (bands at 239 k-points) on 16 vCPUs, summing to 87 s.", "PBEsol+U DFPT Γ-point phonons, permittivity and Born charges with their ground state (12 atoms, 288 k-points, 288-point k-mesh for the field's response in a reduced basis, spin-polarised): 49 min on 16 vCPUs (AMD EPYC).", "Together these used 14 vCPU-hours."]}}